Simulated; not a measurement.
{"step": "CH3CHCH2* → CH3CCH2* + H*", "face": "RhAl(110)", "about": "Part of a network of reactions for the thermal atomic layer deposition of RhAl on itself. The slab was cut from the crystal at rev-vdW-DF2's lattice (a = 2.990 Å), and is 6.4 Å thick, with its lowest 50% of atoms held and Al and Rh outermost. In rev-vdW-DF2 it had the lowest surface energy of 8 endings of 5 low-index faces that aren't polar, each in its smallest cell, at chemical potentials midway between those of the film's equilibria with its two neighbouring solids. In rev-vdW-DF2's tests of this slab with Cl, CO and an adatom, a finer k-mesh than the energies' moved an energy of adsorption by up to 0.04 eV (2.3%), a wider cell (where the site was the same) by 0.009 eV (0.5%), and more held layers by 0.06 eV (3.7%), where the percentages are of those energies' mean size.", "method": "Plane-wave PAW DFT in our DFT code. rev-vdW-DF2 made the structures and vibrations, from starts that learned potentials proposed, and r²SCAN+rVV10, optB88-vdW and RPBE are single points on those structures. optB88-vdW is close kin to rev-vdW-DF2, so their agreement shows little, and RPBE has no dispersion, so it binds large fragments too weakly. A star marks what is adsorbed. Each fragment is alone in its cell on a clean face, where a film that grows is crowded and rough. Energies are electronic, with no zero-point energy unless they say so. The slab is Al32Rh32, with its lowest 32 atoms held, in a cell of 1.01 nm² by 22.5 Å, with a dipole correction. Its k-mesh is 2×2 shifted for structures and 3×3 for energies, which are extrapolated from a Gaussian smearing of 0.2 eV. Each energy had a search for lower electronic states. rev-vdW-DF2's also tested for a magnet, and the other methods have spin only where it found one. Wavenumbers are with the slab held still, so by the reduced mass the stretch of a bond to one of its atoms is too low, by up to about half where that atom is much the lighter. Reactants and products are each at their lowest found, and apart, from runs that aren't among those timed here. Free molecules and solids were relaxed in rev-vdW-DF2 too, in cells and meshes of their own, and each method has one cutoff for them and the slab. Atoms count as bonded within 1.22 times the sum of their covalent radii plus 0.1 Å, and hollows of different stacking aren't told apart.", "search": "The learned potential PET-MAD began 18 scans and 40 guesses with the bonds half made, and refined the lowest, which it also tried at 24 other places. Another learned potential climbed from 32 copies of the lowest tops. DFT tried 2 of the lowest paths, and a lower one may exist. Moves between sites and conformers are taken to be faster than the step. One calculator jumped between all these structures, which is the likely cause of any warning on its trajectory's energy.", "known_errors": ["Against 15 barriers of small molecules on Ru, Rh, Ir and NiAl, derived from measurements (three are those of functionals that match molecular beams, one of them RPBE), the mean absolute error was 0.41 eV (46% of the mean size) in rev-vdW-DF2, 0.50 (55%) in r²SCAN+rVV10, 0.35 (39%) in optB88-vdW and 0.16 (18%) in RPBE. On average rev-vdW-DF2 put the 7 from the gas 0.56 eV (77%) too low, the 5 splittings on the surface 0.29 eV (31%) too low and the 3 recombinations 0.28 eV (22%) too high. In rev-vdW-DF2, 29 differences between them of over 0.2 eV (0.87 on average) were 58% off, and 86% had the right sign. So rev-vdW-DF2 missed our pass mark (0.2 eV and 25%, with differences under 50% off and 85% right in sign). RPBE met it. Trends between faces are barely tested. No measured case had a halogen, a precursor or a large ligand, or was on Mo or a silicide.", "A random 162 steps were searched again on PET-MAD alone, about three times as hard and from another seed. In rev-vdW-DF2 its top was over 0.1 eV lower (about 14% of a typical barrier) in 24, and that much higher in 11. Only 10 of the lower ones were converged saddles that lead to the products, and those were at most 0.5 eV lower.", "As a test of the program alone, VASP made r²SCAN+rVV10 single points on the same structures for 1099 steps of smaller fragments without spin. Its barriers differed from our DFT code's by a mean 0.004 eV (0.6% of their mean size), and by at most 0.03."], "outcome": "The top is a saddle that was converged on DFT's forces, with a negative curvature along its mode. DFT relaxations from its two sides gave the structures before and after it. Those could stop at 0.05 eV/Å, so either may be a shelf and no true minimum.", "top_above_the_reactants_eV": {"rev-vdW-DF2": 0.83, "r²SCAN+rVV10": 0.82, "optB88-vdW": 0.95, "RPBE": 0.98, "range": "0.16 eV, 18% of their mean size (0.13 eV without RPBE)"}, "top_above_the_free_molecule_eV": {"rev-vdW-DF2": -0.2, "r²SCAN+rVV10": -0.37, "optB88-vdW": -0.03, "RPBE": 0.78, "range": "1.15 eV, 333% of their mean size (0.34 eV without RPBE)", "signs": "differ, but only by RPBE's"}, "reaction_energy_eV": {"rev-vdW-DF2": 0.39, "r²SCAN+rVV10": 0.36, "optB88-vdW": 0.51, "RPBE": 0.54, "range": "0.18 eV, 40% of their mean size (0.15 eV without RPBE)", "signs": "agree"}, "rates": {"about": "By transition-state theory, at kT/h over the highest in free energy of the top and the two sides, with no tunnelling, diffusion or count of equivalent paths. Where two fragments meet, a constant is per site, and is to be multiplied by both coverages. The adsorbate's atoms vibrate harmonically on a rigid slab, with imaginary modes and those under 50 cm⁻¹ raised to that, which understates the entropy of what is loosely bound.", "°C": [200, 300, 400], "forward": {"rev-vdW-DF2_zero_point_change_to_the_top_eV": -0.17, "rev-vdW-DF2_prefactor_over_the_top_at_300_°C_per_s": "2.0e+12", "log10_rate_constant_per_s": {"rev-vdW-DF2": [5.3, 6.6, 7.5], "r²SCAN+rVV10": [5.4, 6.6, 7.5], "optB88-vdW": [3.9, 5.4, 6.5], "RPBE": [3.6, 5.2, 6.3], "range": [1.8, 1.4, 1.2], "range_without_RPBE": [1.5, 1.2, 1.0]}}, "backward": {"rev-vdW-DF2_zero_point_change_to_the_top_eV": 0.01, "rev-vdW-DF2_prefactor_over_the_top_at_300_°C_per_s": "7.3e+12", "log10_rate_constant_per_s": {"rev-vdW-DF2": [8.0, 8.9, 9.5], "r²SCAN+rVV10": [7.8, 8.7, 9.3], "optB88-vdW": [7.9, 8.8, 9.5], "RPBE": [8.0, 8.9, 9.5], "range": [0.2, 0.2, 0.2], "range_without_RPBE": [0.2, 0.2, 0.2]}}, "from_the_gas": {"about": "Of an ideal gas that is trapped at every collision, and then either leaves or takes this step, on 15 sites a nm².", "collisions_per_site_and_s_at_10_Pa": [12000.0, 11000.0, 10000.0], "log10_chance_per_collision": {"rev-vdW-DF2": [-1.6, -2.1, -2.3], "r²SCAN+rVV10": [-0.2, -0.6, -1.1], "optB88-vdW": [-3.4, -3.6, -3.6], "RPBE": [-12.0, -10.7, -9.7], "range": [11.8, 10.1, 8.6], "range_without_RPBE": [3.2, 3.0, 2.5]}}}, "in_rev-vdW-DF2": {"apart": {"CH3CHCH2*": "C to 1 Rh (×2)", "CH3CCH2*": "C to 1 Rh; C to 1 Al and 2 Rh", "H*": "H to 1 Al and 2 Rh"}, "along_the_path": {"before": {"eV_against_the_top_on_the_structures_mesh": -0.9, "parting_C4–H5_Å": 1.1, "bonded": "C to 1 Rh (×2)"}, "top": {"eV_against_the_top_on_the_structures_mesh": 0.0, "parting_C4–H5_Å": 1.7, "bonded": "C to 1 Rh; C to 1 Al and 2 Rh; H to 1 Rh"}, "after": {"eV_against_the_top_on_the_structures_mesh": -0.36, "parting_C4–H5_Å": 3.03, "bonded": "C to 1 Rh; C to 1 Al and 2 Rh; H to 2 Rh"}}, "at_the_top": {"bonds_to_the_slab_Å": {"C1–Rh(s)": [2.2], "C4–Rh(s)": [2.14, 2.25], "C4–Al(s)": [2.55], "H5–Rh(s)": [1.63]}, "own_bonds_Å": {"C1–H2": 1.1, "C1–H3": 1.1, "C1–C4": 1.43, "C4–C6": 1.52, "C6–H7": 1.1, "C6–H8": 1.1, "C6–H9": 1.1}, "bader_charge_e": -0.4, "bader_charges_e": {"C1": -0.14, "H2": -0.01, "H3": 0.04, "C4": -0.29, "H5": -0.04, "C6": 0.0, "H7": 0.03, "H8": -0.01, "H9": 0.02}, "work_function_eV": {"clean": 5.05, "with_it": 4.37}, "d_band_centre_of_the_bonded_atoms_when_clean_eV": -1.61, "largest_move_of_a_slab_atom_Å": 0.24, "wavenumbers_cm-1": "722i 106 131 198 220 264 327 428 467 489 747 892 921 961 991 1085 1237 1347 1402 1435 1455 1852 2895 2919 2953 2987 3020", "structure_Å": "C1 0.00 0.00 2.01; H2 -1.05 0.33 2.08; H3 0.62 0.48 2.77; C4 0.31 -1.35 1.66; H5 -1.17 -2.19 1.63; C6 1.19 -2.10 2.65; H7 0.56 -2.44 3.48; H8 1.69 -3.00 2.25; H9 1.96 -1.43 3.05; Rh(s) 0.86 0.05 -0.02; Al(s) 1.86 -2.34 -0.10; Rh(s) -0.79 -2.25 0.05"}}, "notes": ["No barrier was sought between the gas and its adsorbed state."], "run_times": ["a search for a fragment's poses with the learned potential PET-MAD (73 atoms): 223 s on 16 vCPUs (AMD EPYC).", "a search for a step's saddles with the learned potential PET-MAD (73 atoms): 292 s on 16 vCPUs (AMD EPYC).", "rev-vdW-DF2 search for a saddle and its ends in our DFT code, with the learned potential PET-MAD choosing the steps (73 atoms): 434 s on 16 vCPUs (AMD EPYC).", "rev-vdW-DF2 relaxation of a slab in our DFT code (64 atoms): 21 s on 16 vCPUs (AMD EPYC).", "rev-vdW-DF2 single point on a slab in our DFT code, with a search for lower electronic states, 3 runs (64 to 73 atoms): 12 to 266 s each on 16 vCPUs (AMD EPYC, Intel Xeon).", "r²SCAN+rVV10 single point on a slab in our DFT code, with a search for lower electronic states, 2 runs (64 to 73 atoms): 55 to 123 s each on 16 vCPUs (AMD EPYC, Intel Xeon).", "optB88-vdW single point on a slab in our DFT code, with a search for lower electronic states, 2 runs (64 to 73 atoms): 19 to 38 s each on 16 vCPUs (AMD EPYC).", "RPBE single point on a slab in our DFT code, with a search for lower electronic states, 2 runs (64 to 73 atoms): 16 to 29 s each on 16 vCPUs (AMD EPYC).", "searches for saddles and their ends with a learned potential, and not DFT (73 atoms): 6 s on one shared H100.", "rev-vdW-DF2 force constants of an adsorbate by finite differences in our DFT code, 2 runs (73 atoms): 268 to 831 s each on 16 vCPUs (AMD EPYC, Intel Xeon)."]}